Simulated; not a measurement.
{"formula": "Ti5Al2C3", "space_group": "R-3m", "property": "lattice thermal conductivity", "of": {"temperature_K": 600}, "method": {"name": "the phonons' Boltzmann equation with three-phonon, four-phonon and isotope scattering but none by electrons, and wave-like tunnelling between branches, on forces from r²SCAN", "program": "The DFT code, phono3py 4.13 and FourPhonon 1.3, with our own scripts for the force constants", "known_error": "In our test on six metals, against the lattice's part in published calculations that have the electrons' scattering, three came within 15% and three were about 2 to 4 times too high, and four carbides and nitrides that we checked for their high values were 4 to 9 times too high."}, "notes": ["The crystal is taken as perfectly ordered, and any mixing of its elements on one kind of site, as in a solid solution, would usually lower the conductivity, and greatly if their masses differ widely.", "The conductivity is a mean over directions, for the perfect lattice as it is at 0 K, whether or not that survives to this temperature.", "The force constants were fitted to the forces in 96 randomly displaced supercells, without the long-range forces of Born charges, which need a gap.", "In r²SCAN the crystal has no gap, or one of under 0.1 eV. Heat that electrons carry, which is most of a good metal's, is left out, and so is their scattering of phonons. In our test, InAs, InSb and black phosphorus, whose calculated gaps are under 0.1 eV, came within 13% of their measured conductivities. Cu, TiC and θ-TaN came within 15% of the lattice's part in published calculations that have that scattering, but W was 4 times as high. Al was about 2 to 3.5 times as high as published even without it.", "The strongest bonds set the cubic forces' share, which says little of a loosely held atom.", "The carriers' medians are weighted by the heat that each mode carries, and that of the free path needn't be the product of the other two. These medians follow whichever modes still carry the heat, so more scattering can raise them.", "The carriers' speed along a direction is only its part that way, and the figures that name no direction are of the mean.", "Branches are counted from the lowest at each wavevector.", "The phonons' mesh has 867 wavevectors, and a listed mode's share of the heat is that of all its equivalent wavevectors together. The modes nearest Γ also stand for the longer waves that the mesh misses, so their shares, and those of the lowest frequencies, depend on the mesh. The four-phonon rates are sampled at random, so the lifetime and share of a mode that is scattered mostly that way can be far off.", "Tunnelling between branches is in the conductivity, and is left out of the shares of the heat and of the medians. Tunnelling isn't calculated again for any figure in grains, with one isotope or without four-phonon scattering.", "The grains' walls are taken to scatter every phonon.", "The heat capacity and the diffusivity too are the vibrations' alone.", "The supercells' electrons are smeared by 0.2 eV, which weakens any anomaly that comes from the Fermi surface.", "Wavevectors q are in the reciprocal axes of the conventional cell."], "values": {"conductivity_W_per_m_K": 12, "conductivity_by_axis_W_per_m_K": {"a": 15, "b": 15, "c": 5.9}, "isotopically_pure_conductivity_W_per_m_K": 13, "conductivity_in_100_nm_grains_W_per_m_K": 9.4, "lattice_thermal_diffusivity_mm2_per_s": 4.2, "isochoric_heat_capacity_MJ_per_m3_K": 2.91, "heat_carriers": {"median_free_path_nm": 18, "median_speed_km_per_s": 3.4, "median_lifetime_ps": 5.1, "percent_of_heat_capacity_that_carries_half_the_heat": 3.8}, "heat_carriers_along_the_best_direction": {"median_speed_km_per_s": 2.7, "median_lifetime_ps": 5.1, "percent_of_heat_capacity_that_carries_half_the_heat": 2.6}, "heat_carriers_along_the_worst_direction": {"median_speed_km_per_s": 2.4, "median_lifetime_ps": 5.9, "percent_of_heat_capacity_that_carries_half_the_heat": 0.69}, "frequency_below_which_heat_is_carried_cm-1": {"50%": 175, "90%": 269}, "percent_of_heat_by_frequency_cm-1": {"0 to 50": 5, "50 to 100": 19, "100 to 150": 17, "150 to 200": 16, "200 to 250": 26, "250 to 300": 13, "over 300": 5}, "percent_of_heat_by_branch": {"1": 11, "2": 10, "3": 11, "4": 6, "5": 11, "6": 9, "7 to 30": 42}, "modes_that_carry_the_most_heat": [{"branch": 3, "at": "q = (1/17, 0, 0)", "equivalent_wavevectors": 6, "frequency_cm-1": 67, "speed_km_per_s": 8.7, "lifetime_ps": 18, "percent_of_heat": 4.5}, {"branch": 1, "at": "q = (1/17, 0, 0)", "equivalent_wavevectors": 6, "frequency_cm-1": 40, "speed_km_per_s": 5.4, "lifetime_ps": 24, "percent_of_heat": 2.3}, {"branch": 7, "at": "q = (2/17, 1/17, 0)", "equivalent_wavevectors": 12, "frequency_cm-1": 171, "speed_km_per_s": 5.2, "lifetime_ps": 14, "percent_of_heat": 1.4}, {"branch": 1, "at": "q = (1/17, 0, 1)", "equivalent_wavevectors": 6, "frequency_cm-1": 55, "speed_km_per_s": 5.0, "lifetime_ps": 19, "percent_of_heat": 1.4}, {"branch": 1, "at": "q = (0, 1/17, 1)", "equivalent_wavevectors": 6, "frequency_cm-1": 55, "speed_km_per_s": 5.0, "lifetime_ps": 17, "percent_of_heat": 1.3}, {"branch": 3, "at": "q = (0, 0, 1)", "equivalent_wavevectors": 2, "frequency_cm-1": 57, "speed_km_per_s": 7.9, "lifetime_ps": 17, "percent_of_heat": 1.3}, {"branch": 5, "at": "q = (1/17, 1/17, 1)", "equivalent_wavevectors": 12, "frequency_cm-1": 122, "speed_km_per_s": 7.2, "lifetime_ps": 4.9, "percent_of_heat": 1.2}, {"branch": 2, "at": "q = (0, 1/17, 1)", "equivalent_wavevectors": 6, "frequency_cm-1": 55, "speed_km_per_s": 5.3, "lifetime_ps": 14, "percent_of_heat": 1.2}], "heat_capacity_weighted_anharmonic_linewidth_percent_of_frequency": 1.2, "cubic_forces_at_classical_thermal_displacements_percent_of_harmonic": 17, "four_phonon_percent_of_heat_carrying_phonons_scattering": 19, "tunnelling_percent_of_conductivity": 2}, "structure": {"cell": {"a": 3.064, "c": 48.531}, "sites": [["Ti", "3a", 0, 0, 0], ["Ti", "6c", 0, 0, 0.1903], ["Ti", "6c", 0, 0, 0.2845], ["Al", "6c", 0, 0, 0.0961], ["C", "3b", 0, 0, 0.5], ["C", "6c", 0, 0, 0.36]], "relaxed_in": "r²SCAN", "starting_structure": "a calculated one from the Materials Project"}, "ground_state": {"method": "r²SCAN", "program": "dft", "energy_above_hull_meV_per_atom": 0, "magnetic_order": "none"}, "notes_on_the_results": {"notes": ["The conductivity would be 41% higher without four-phonon scattering, and 5% lower in the relaxation-time approximation. The rise without four-phonon scattering is more than those collisions' share suggests, partly since it rests on modes with little other scattering, which are sampled coarsely.", "Our own correction for the longest sound waves, which phono3py's mesh samples poorly, gives 7% of the conductivity.", "A separate calculation of its harmonic spectrum, by frozen waves, found no imaginary mode at its own wavevectors."]}, "run_times": {"this_property": ["Drawing of randomly displaced supercells: 1 s on 4 vCPUs (AMD EPYC).", "r²SCAN single point, 100 runs: from 10 s (30 atoms, 48 k-points) to 80 s (50 atoms, 30 k-points) on 16 vCPUs, summing to 43 min.", "phono3py and FourPhonon, phonon Boltzmann transport with three-phonon scattering and randomly sampled four-phonon processes, after a fit of force constants to given forces (10 atoms, 867 three-phonon q-points): 3.8 min on 16 vCPUs (AMD EPYC).", "Together these used 12 vCPU-hours."]}}